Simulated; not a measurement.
{"formula": "KTlCdBr4", "space_group": "P2_1/m", "property": "orbital make-up of the electronic states", "method": {"name": "r²SCAN+rVV10, with Löwdin's projections of the states", "program": "our DFT code", "known_error": "In our tests on 61 crystals, our DFT code and VASP agreed within 0.05 eV on a centre and 1 point on a share nine times in ten, but another choice of orbitals often changes a share by 10 to 60% of itself, and typically moves a centre by 0.1 eV, or by 0.3 for an early metal's d and 0.7 for a metal's p."}, "notes": ["Our DFT code projects the states on free atoms' orbitals, made orthogonal by Löwdin's method, and our own script averages over energy, so counts and shares are approximate.", "A shell's centre is the mean energy of the middle 80% of its filled states, over all its element's atoms, and its marks are the means around their 10% and 90% points. Its count includes its share of the bonds, so a formally empty shell has one too.", "In our tests against measurement (in arXiv:1505.05245 and arXiv:2007.11150), r²SCAN put the d states of Zn and Cd 1.6 to 3.2 eV too high.", "Energies are from the valence-band top, and states are counted down to −17 eV. A shell may have gaps between its marks, so its centre is a mean and needn't be a level. Weight in a distant band can pull a mark far out, and the centre too.", "The shares of the highest filled and the lowest empty state are means over any states that are degenerate with them. Those within 0.3 eV can differ, since a flatter band nearby can outweigh that state.", "These states are calculated without spin–orbit coupling, which would split Br 4p and Tl 6p.", "The remaining notes are on the crystal's structure and ground state.", "Without spin–orbit coupling, the gap in r²SCAN+rVV10 of a halide of Tl or Pb is typically about 10% too narrow.", "With spin–orbit coupling a gap in r²SCAN+rVV10 is usually too narrow, so it needn't be nearer the real one than the gap without."], "caution": "Some of these results are doubtful; see the notes after them.", "values": {"filled_shells": {"K 3p": {"electrons_per_atom": 6.0, "centre_eV": -12.11, "lower_mark_eV": -12.2, "upper_mark_eV": -12.1}, "Tl 6s": {"electrons_per_atom": 2.0, "centre_eV": -3.2, "lower_mark_eV": -4.2, "upper_mark_eV": -0.3}, "Tl 6p": {"electrons_per_atom": 0.8, "centre_eV": null, "lower_mark_eV": null, "upper_mark_eV": -1.1}, "Cd 4d": {"electrons_per_atom": 10.0, "centre_eV": -7.17, "lower_mark_eV": -7.2, "upper_mark_eV": -7.0}, "Br 4p": {"electrons_per_atom": 5.6, "centre_eV": -1.23, "lower_mark_eV": -2.9, "upper_mark_eV": -0.4}}, "shares_within_0.3_eV_of_the_valence_band_top_percent": {"Br 4p": 82, "Tl 6s": 14, "Cd 4d": 2, "the rest": 1}, "shares_within_0.3_eV_of_the_conduction_band_bottom_percent": {"Tl 6p": 32, "Br 4p": 18, "Tl 6s": 1, "the rest": 49}, "shares_of_the_highest_filled_state_percent": {"Br 4p": 75, "Tl 6s": 22, "Cd 4d": 1, "the rest": 1}, "shares_of_the_lowest_empty_state_percent": {"Tl 6p": 33, "Br 4p": 16, "the rest": 50}}, "structure": {"cell": {"a": 7.574, "b": 7.421, "c": 8.86, "beta": 107.71}, "sites": [["K", "2e", 0.23, 0.25, 0.0627], ["Tl", "2e", 0.2432, 0.25, 0.5582], ["Cd", "2e", 0.7662, 0.25, 0.1969], ["Br", "2e", 0.5686, 0.25, 0.9012], ["Br", "2e", 0.5779, 0.25, 0.3947], ["Br", "4f", -0.0089, 0.0115, 0.747]], "relaxed_in": "r²SCAN+rVV10", "starting_structure": "a calculated one from the Alexandria database"}, "ground_state": {"method": "r²SCAN+rVV10", "program": "our DFT code", "energy_above_hull_meV_per_atom": 53, "magnetic_order": "none"}, "notes_on_the_results": {"notes": ["Part of Tl 6p lies far down, among the s bands, which pull its lower mark down to −13.7 eV, and can pull its centre too, which comes out at −3.97 eV, so neither is given as a value.", "The highest energy at which K 3p holds most of the states is −12.01 eV, and the next band begins 2.30 eV above that.", "The rest of the states lies in shells that aren't named, such as most elements' outer s, or in no orbital, as between the atoms. At the conduction-band bottom it is so large that the named shells are a poor description. Most metals' empty p shells aren't projected on, so their neighbours' counts and shares take in part of that weight."]}, "run_times": {"this_property": ["Our DFT code, r²SCAN+rVV10 single point with density of states (14 atoms, 48 k-points, 448-point k-mesh for the density of states): 72 s on 16 vCPUs (Intel Xeon)."]}}